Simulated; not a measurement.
{"formula": "MnNi4Zn3", "space_group": "R-3m", "property": "plasma frequency and Fermi velocity", "method": {"name": "r²SCAN", "program": "The DFT code and BoltzTraP2 26.3.1", "known_error": "In our tests on 28 metals, its plasma frequencies missed the measured ones by 13% in the median and were mostly too high, most of all in the magnets Fe and FeSn, at 1.7 and 2.6 times the measured."}, "notes": ["BoltzTraP2 interpolated the bands from 663 irreducible k-points. The sums over the Fermi surface are at 300 K, without spin–orbit coupling. The plasma frequency is Drude's, unscreened. All electrons are taken to have one mean free path λ, which isn't calculated. Correlations that make electrons heavier are left out.", "These are the figures of the magnetic order that is given, and can change much with that order.", "The remaining notes are on the crystal's structure and ground state.", "r²SCAN can give a metal moments that are too large, or that the real one lacks, and can choose the wrong order."], "values": {"plasma_frequency_eV": 5.86, "rms_fermi_velocity_1e5_m_per_s": 7.29, "resistivity_times_mean_free_path_1e-16_ohm_m2": 11.2, "lowest_plasma_frequency_eV": 5.62, "highest_plasma_frequency_eV": 5.97, "resistivity_times_mean_free_path_along_best_axis_1e-16_ohm_m2": 10.7, "resistivity_times_mean_free_path_along_worst_axis_1e-16_ohm_m2": 12.2, "spin_polarisation_of_current_percent": 73}, "structure": {"cell": {"a": 4.051, "c": 19.844}, "sites": [["Mn", "3a", 0, 0, 0], ["Ni", "6c", 0, 0, 0.1257], ["Ni", "6c", 0, 0, 0.376], ["Zn", "3b", 0, 0, 0.5], ["Zn", "6c", 0, 0, 0.2511]], "relaxed_in": "r²SCAN", "starting_structure": "a calculated one from the Alexandria database"}, "ground_state": {"method": "r²SCAN", "program": "dft", "energy_above_hull_meV_per_atom": 16, "magnetic_order": "ferromagnetic"}, "notes_on_the_results": {"notes": ["The plasma frequency is 5.97 eV in the ab plane and 5.62 along c, with a root mean square of 5.86.", "The resistivity times λ is 10.7 × 10⁻¹⁶ Ω m² in the ab plane and 12.2 along c, with a harmonic mean of 11.2.", "The mean plasma frequency is 5.45 eV for the majority spin and 2.15 eV for the minority spin, which add in squares. In these sums the two spins have 0.18 and 0.11 states per eV and atom, with root-mean-square velocities of 8.60 and 4.35 × 10⁵ m/s. With one relaxation time, the current's spin polarisation is 73%, in favour of the majority spin."]}, "run_times": {"this_property": ["r²SCAN single point with band energies, 6 runs (8 atoms, 864 k-points, spin-polarised): from 16 s (bands at 331 k-points) to 25 s (bands at 320 k-points) on 16 vCPUs (AMD EPYC), summing to 1.9 min.", "BoltzTraP2, band interpolation and Boltzmann transport, 3 runs (8 atoms, 11 bands): from 24 s (213 irreducible k-points) to 32 s (663 irreducible k-points) on 4 vCPUs (AMD EPYC), summing to 85 s.", "Together these used 37 vCPU-minutes."]}}